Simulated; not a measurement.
{"formula": "C12H11N3O5", "space_group": "P2_1", "property": "band gap under pressure", "method": {"name": "r²SCAN+rVV10, from cells of slightly less and more volume with the shape and atoms relaxed, at 0 K", "program": "dft", "known_error": "In our tests of r²SCAN on nine mostly stiff crystals without moments, the gap's dE/d ln V was on average 1.0 eV from the measured one and its dE/dP 7 meV per GPa, though a soft crystal's error per GPa can be many times that."}, "notes": ["Its molecules, chains or layers are only weakly bound to one another, so the modulus, and any slope per GPa, is rough.", "The remaining notes are on the crystal's structure and ground state.", "In a crystal of molecules, the gap in r²SCAN+rVV10 was typically 35 to 45% narrower than by G₀W₀ in our tests."], "structure": {"cell": {"a": 10.89, "b": 4.506, "c": 11.806, "beta": 97.84}, "sites": [["C", "2a", 0.0607, 0, 0.2697], ["C", "2a", 0.1283, 0.3228, 0.4384], ["C", "2a", 0.14, 0.9056, 0.9116], ["C", "2a", 0.1472, 0.2199, 0.3316], ["C", "2a", 0.2095, 0.5233, 0.499], ["C", "2a", 0.2143, 0.6911, 0.9667], ["C", "2a", 0.25, 0.3201, 0.2802], ["C", "2a", 0.2589, 0.9184, 0.7609], ["C", "2a", 0.3101, 0.6258, 0.451], ["C", "2a", 0.3156, 0.5801, 0.9162], ["C", "2a", 0.3295, 0.5303, 0.3422], ["C", "2a", 0.3362, 0.7014, 0.8099], ["H", "2a", 0.0485, 0.2429, 0.4751], ["H", "2a", 0.0605, 0.997, 0.9453], ["H", "2a", 0.1048, 0.1823, 0.7672], ["H", "2a", 0.1952, 0.6058, 0.0481], ["H", "2a", 0.1917, 0.5972, 0.5822], ["H", "2a", 0.1933, 0.0537, 0.1624], ["H", "2a", 0.2715, 1.0251, 0.681], ["H", "2a", 0.3746, 0.7849, 0.4945], ["H", "2a", 0.373, 0.2885, 0.044], ["H", "2a", 0.4118, 0.6217, 0.7673], ["H", "2a", 0.4535, 0.2704, 0.9253], ["O", "2a", 0.0328, 0.421, 0.6874], ["O", "2a", 0.0874, 0.9031, 0.1738], ["O", "2a", 0.2695, 0.2095, 0.1808], ["O", "2a", 0.4329, 0.6432, 0.1906], ["O", "2a", 0.4841, 0.2769, 0.6397], ["N", "2a", 0.1625, 0.016, 0.8106], ["N", "2a", 0.3898, 0.3691, 0.9676], ["N", "2a", 0.4323, 0.656, 0.2951]], "relaxed_in": "r²SCAN+rVV10", "starting_structure": "a measured one from the Crystallography Open Database"}, "values": {"gap_slope_with_pressure_meV_per_GPa": -107, "gap_slope_with_log_volume_eV": 1.49, "least_direct_gap_slope_with_log_volume_eV": 1.4, "hydrostatic_bulk_modulus_GPa": 14.0}, "ground_state": {"method": "r²SCAN+rVV10", "program": "dft", "energy_above_hull_meV_per_atom": 290, "band_gap_eV": 2.29, "magnetic_order": "none"}, "notes_on_the_results": {"notes": ["With 2% less and more volume (steps of 0.02 in ln V), and the shape and atoms relaxed, the pressure changes by +0.31 and −0.25 GPa, which is a bulk modulus of 14.0 GPa. Each 1% of volume changes a by 0.18%, b by 0.45% and c by 0.31%, and the angles too.", "The r²SCAN+rVV10 gap changes by −31 meV when squeezed and by +29 meV when stretched, so dE/d ln V is 1.49 eV and dE/dP is −106.8 meV per GPa.", "The least direct gap changes by −30 meV when squeezed and by +26 meV when stretched, so its dE/d ln V is 1.40 eV and its dE/dP is −100.1 meV per GPa."]}, "run_times": {"this_property": ["r²SCAN+rVV10 relaxation in a fixed cell, 9 runs (62 atoms, 72 k-points): from 52 s (3 steps) to 3.3 min (8 steps) on 16 vCPUs (Intel Xeon), summing to 17 min.", "r²SCAN+rVV10 single point with band energies, 3 runs (62 atoms, 20 k-points, bands at 42 k-points): 24 to 30 s each on 16 vCPUs (Intel Xeon), summing to 79 s.", "Together these used 5.0 vCPU-hours."]}}